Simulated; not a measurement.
{"formula": "SbPS4", "space_group": "P-1", "property": "relaxed structure and formation energy", "method": {"name": "r²SCAN+rVV10", "program": "dft", "known_error": "On crystals of molecules or chains in our tests, it missed measured formation enthalpies by 0.07 eV per atom and volumes by 3% on average. Its competing phases and elements may have used one too. Put on one zero, their energies agreed within 0.13 meV per atom in nine of ten, but about one magnetic run in fifty ended in another state."}, "notes": ["The values with spin–orbit coupling rest on a further run, with no atom moved. All the others leave it out.", "The hull is built from a list of measured and predicted phases of these elements, in the same method. Most of those were relaxed by a learned potential and then loosely by DFT, which in a few left the potential's cell as it was.", "A label such as Sb1 counts that element's sites, in the structure's order.", "Our list of phases has no other structure of this formula, so none was compared.", "The gap in r²SCAN+rVV10 is typically 20 to 30% too narrow, by our tests."], "structure": {"cell": {"a": 6.322, "b": 13.014, "c": 22.477, "alpha": 89.91, "beta": 90.07, "gamma": 93.39}, "sites": [["Sb", "2i", 0.085, 0.4965, 0.3203], ["Sb", "2i", 0.1194, 0.773, 0.0878], ["Sb", "2i", 0.1436, 0.9837, 0.342], ["Sb", "2i", 0.3522, 0.9945, 0.8212], ["Sb", "2i", 0.385, 0.2706, 0.5869], ["Sb", "2i", 0.4142, 0.4834, 0.8418], ["P", "2i", 0.066, 0.4323, 0.1751], ["P", "2i", 0.114, 0.7965, 0.4467], ["P", "2i", 0.1411, 0.023, 0.1287], ["P", "2i", 0.3572, 0.9337, 0.6752], ["P", "2i", 0.3999, 0.2946, 0.9451], ["P", "2i", 0.4267, 0.5197, 0.6295], ["S", "2i", 0.0066, 0.5787, 0.1997], ["S", "2i", 0.0317, 0.76, 0.3612], ["S", "2i", 0.0502, 0.9126, 0.1895], ["S", "2i", 0.1194, 0.9032, 0.8997], ["S", "2i", 0.1548, 0.1983, 0.5022], ["S", "2i", 0.1578, 0.9253, 0.6037], ["S", "2i", 0.189, 0.1911, 0.9845], ["S", "2i", 0.2133, 0.6468, 0.8476], ["S", "2i", 0.2424, 0.6308, 0.6615], ["S", "2i", 0.1953, 0.8671, 0.7469], ["S", "2i", 0.2645, 0.4458, 0.5601], ["S", "2i", 0.2671, 0.4364, 0.943], ["S", "2i", 0.211, 0.3665, 0.2474], ["S", "2i", 0.282, 0.938, 0.4431], ["S", "2i", 0.2838, 0.9471, 0.0599], ["S", "2i", 0.2626, 0.424, 0.1036], ["S", "2i", 0.301, 0.6949, 0.4873], ["S", "2i", 0.2962, 0.4068, 0.3998], ["S", "2i", 0.3539, 0.1345, 0.1595], ["S", "2i", 0.3331, 0.7017, 0.0025], ["S", "2i", 0.3852, 0.1469, 0.348], ["S", "2i", 0.4526, 0.0795, 0.7004], ["S", "2i", 0.4726, 0.2599, 0.8594], ["S", "2i", 0.4906, 0.409, 0.6901]], "relaxed_in": "r²SCAN+rVV10", "before_relaxation": {"source": "a measured one from the Crystallography Open Database", "space_group": "P-1", "cell": {"a": 6.272, "b": 13.059, "c": 22.493, "alpha": 90.09, "beta": 90.07, "gamma": 91.76}, "sites": [["Sb", "2i", 0.1155, 0.4923, 0.32], ["Sb", "2i", 0.1358, 0.7738, 0.0855], ["Sb", "2i", 0.1487, 0.9839, 0.3442], ["Sb", "2i", 0.3526, 0.9928, 0.8202], ["Sb", "2i", 0.3665, 0.2748, 0.5853], ["Sb", "2i", 0.3795, 0.4837, 0.8442], ["P", "2i", 0.1043, 0.4332, 0.1738], ["P", "2i", 0.1391, 0.7958, 0.4455], ["P", "2i", 0.1406, 0.0221, 0.1292], ["P", "2i", 0.3584, 0.9338, 0.6748], ["P", "2i", 0.3832, 0.2948, 0.9469], ["P", "2i", 0.3908, 0.5225, 0.6292], ["S", "2i", 0.0415, 0.5775, 0.1954], ["S", "2i", 0.0572, 0.757, 0.3626], ["S", "2i", 0.0625, 0.9164, 0.1909], ["S", "2i", 0.131, 0.9047, 0.8994], ["S", "2i", 0.1457, 0.2014, 0.5035], ["S", "2i", 0.1603, 0.9179, 0.6037], ["S", "2i", 0.1733, 0.1997, 0.9889], ["S", "2i", 0.1745, 0.6423, 0.8501], ["S", "2i", 0.2061, 0.6359, 0.6564], ["S", "2i", 0.2151, 0.865, 0.7465], ["S", "2i", 0.2419, 0.4494, 0.559], ["S", "2i", 0.2434, 0.4375, 0.9448], ["S", "2i", 0.2454, 0.3643, 0.2469], ["S", "2i", 0.2789, 0.937, 0.4447], ["S", "2i", 0.2802, 0.9483, 0.0591], ["S", "2i", 0.3028, 0.4176, 0.1032], ["S", "2i", 0.3191, 0.7, 0.4895], ["S", "2i", 0.3222, 0.4058, 0.3996], ["S", "2i", 0.3415, 0.1333, 0.1564], ["S", "2i", 0.349, 0.7039, 0.0019], ["S", "2i", 0.3739, 0.1456, 0.3493], ["S", "2i", 0.4322, 0.0803, 0.696], ["S", "2i", 0.4436, 0.2569, 0.8628], ["S", "2i", 0.4592, 0.4141, 0.6902]]}}, "values": {"formation_energy_eV_per_atom": -0.318, "energy_above_hull_meV_per_atom": 0, "cohesive_energy_eV_per_atom": 3.43, "band_gap_eV": 2.19, "gap_is_direct": true, "least_direct_gap_eV": 2.19, "density_g_per_cm3": 3.03, "volume_Å3_per_atom": 25.64, "magnetic_order": "none", "formation_energy_with_spin_orbit_eV_per_atom": -0.314, "band_gap_with_spin_orbit_eV": 2.15, "least_direct_gap_with_spin_orbit_eV": 2.15, "dimensions_of_bonding": 1, "is_polar": false, "nearest_neighbours_Å": {"P–S": 2.04, "Sb–S": 2.52}, "neighbours": {"Sb1, Sb2, Sb3, Sb4, Sb5 and Sb6": "5 S at 2.52 to 2.99 Å [more S from 3.58 Å]", "P1, P2, P3, P4, P5 and P6": "4 S at 2.04 to 2.07 Å", "S1, S2, S3, S22, S23 and S24": "1 P at 2.04 Å and 2 Sb at 2.89 to 2.99 Å", "S4, S5, S6, S7, S8, S9, S10, S11, S12, S13, S14, S15, S16, S17, S18, S19, S20 and S21": "1 P at 2.04 to 2.07 Å and 1 Sb at 2.52 to 2.62 Å (P–S–Sb 91 to 94°)"}, "shortest_distances_of_other_pairs_Å": {"Sb–P": 3.3}, "lowest_mixture_of_other_formulas": [{"formula": "P4S10", "space_group": "P-1", "share_of_atoms": 0.583, "formation_energy_eV_per_atom": -0.209, "structure_is_from": "the Materials Project"}, {"formula": "Sb2S3", "space_group": "Pnma", "share_of_atoms": 0.417, "formation_energy_eV_per_atom": -0.319, "structure_is_from": "the Materials Project"}], "energy_above_that_mixture_meV_per_atom": -63}, "measured": ["Measured at an unlisted temperature: a = 6.272 Å, b = 13.059 Å, c = 22.493 Å, α = 90.09°, β = 90.07° and γ = 91.76° (Malliakas and Kanatzidis, Journal of the American Chemical Society, 2006; COD 4101248). The relaxed volume is 0.2% larger. In the measured cell, the relaxed fractional coordinates put every atom within 0.27 Å of its measured place.", "Measured: volume 25.58 Å³/atom (293 K, diffraction)."], "notes_on_the_results": {"notes": ["DFT reaches this structure both by itself and after a learned potential has taken the relaxation's first steps. No distortion of lower symmetry was looked for, except any that an order of spins or orbitals brings, so the crystal may be unstable against one.", "Through its 5 S, each Sb shares edges with 2 P, and corners with 2 Sb (Sb–S–Sb 111 to 112°) and 1 P. Through its 4 S, each P shares edges with 2 Sb, and a corner with 1 Sb.", "The strongest bonds, judged by their lengths, form chains, and the shortest contact between those is S–S at 3.43 Å.", "The formation energy is relative to rhombohedral Sb, black P (measured enthalpies usually start from red P or else from white P, which lies higher) and orthorhombic S₈.", "The relaxed crystal is itself among the listed phases, one from the Materials Project, and the Materials Project or the COD lists a sample in its space group.", "No moments survive from a start with parallel spins.", "The band gap is direct, at the zone-boundary point k = (0.5, 0, 0). Here k is in the reciprocal axes of the conventional cell."]}, "run_times": {"relaxation_and_ground_state": ["The learned potential PET-MAD, first guess at the structure, which DFT may not use (72 atoms): 24 s on 4 vCPUs (Intel Xeon).", "r²SCAN+rVV10 single point, 2 runs (72 atoms, 6 k-points): 48 s and 2.5 min (spin-polarised) on 4 vCPUs (Intel Xeon).", "r²SCAN+rVV10 single point (72 atoms, 6 k-points, spin-polarised): 24 s on 16 vCPUs (AMD EPYC).", "r²SCAN+rVV10 relaxation, 3 runs (72 atoms): from 4 s (24 k-points, 2 steps) to 8 s (6 k-points, 13 steps) on one H100 GPU, summing to 18 s.", "r²SCAN+rVV10 single point with band energies, 2 runs (72 atoms, 6 k-points): 24 s (bands at 14 k-points) and 46 s (bands at 32 k-points) on 16 vCPUs (AMD EPYC).", "r²SCAN+rVV10 single point with band energies (72 atoms, 6 k-points, bands at 30 k-points): 4 s on one H100 GPU.", "r²SCAN+rVV10+SOC single point with band energies (72 atoms, 6 k-points, bands at 12 k-points): 6 s on one H100 GPU.", "Together these used 40 vCPU-minutes and 28 s of an H100."]}}